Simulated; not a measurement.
{"formula": "CdSnAs2", "space_group": "I-42d", "property": "Seebeck coefficient against doping and temperature", "of": {"carriers": "electrons"}, "method": {"name": "Boltzmann equation at a constant relaxation time, on r²SCAN's bands with spin–orbit coupling and without rVV10", "program": "The DFT code and BoltzTraP2 26.3.1", "known_error": "In our tests on six undoped semimetals at 300 K, it had the wrong sign in four, and missed the measured coefficients by 9 to 177 μV/K. In our tests on 18 doped crystals with gaps under 1 eV in r²SCAN, it missed 76 measured coefficients by 24 μV/K in the median, and nine in ten by under 100."}, "notes": ["BoltzTraP2 interpolated the bands from 206 k-points that symmetry leaves distinct, and misses further points near the edges by about 3 meV.", "The undoped values hang on the gap, and the coefficient above all on the assumption that electrons and holes have the same relaxation time.", "Each mass is that of one parabolic band with as many electrons and the same conductivity or Seebeck coefficient. Those are of the electrons alone, and count the undoped crystal's own among them.", "The values without an axis are for grains of all orientations side by side.", "While one sign of carrier conducts, the coefficient depends on how the relaxation time changes with energy, and not on its length. The second set of values has scattering in proportion to the density of states, which in doped crystals missed measurements by more, nearly always falling short, and sometimes had the wrong sign.", "Doping only moves the Fermi level in the static crystal's bands, which is crude at 10²¹ per cm³. Phonon drag and polarons are left out, and whether the crystal can be so doped or so heated isn't calculated."], "caution": "Some of these results are doubtful; see the notes after them.", "values": {"net_doping_per_cm3": [1e+18, 1e+19, 1e+20, 1e+21], "seebeck_coefficient_microvolt_per_K": {"300 K": [-77, -34, null, null], "600 K": [-78, -67, null, null], "900 K": [-63, -89, null, null]}, "seebeck_coefficient_with_scattering_by_density_of_states_microvolt_per_K": {"300 K": [-20, 2, null, null], "600 K": [-32, 2, null, null], "900 K": [-28, -5, null, null]}, "seebeck_coefficient_by_axis_microvolt_per_K": {"a": {"300 K": [-82, -35, null, null], "600 K": [-81, -70, null, null], "900 K": [-64, -92, null, null]}, "c": {"300 K": [-70, -32, null, null], "600 K": [-74, -63, null, null], "900 K": [-60, -84, null, null]}}, "conductivity_over_relaxation_time_1e18_per_ohm_m_s": {"300 K": [0.73, 3.5, null, null], "600 K": [1.2, 3.3, null, null], "900 K": [2.1, 3.4, null, null]}, "conductivity_over_relaxation_time_by_axis_1e18_per_ohm_m_s": {"a": {"300 K": [0.63, 3.3, null, null], "600 K": [1.1, 3.2, null, null], "900 K": [2.0, 3.2, null, null]}, "c": {"300 K": [0.93, 3.8, null, null], "600 K": [1.4, 3.7, null, null], "900 K": [2.4, 3.7, null, null]}}, "undoped_seebeck_coefficient_microvolt_per_K": {"300 K": -77, "600 K": -64, "900 K": -54}, "undoped_seebeck_coefficient_with_scattering_by_density_of_states_microvolt_per_K": {"300 K": -63, "600 K": -41, "900 K": -31}, "undoped_seebeck_coefficient_by_axis_microvolt_per_K": {"a": {"300 K": -73, "600 K": -65, "900 K": -55}, "c": {"300 K": -81, "600 K": -63, "900 K": -53}}, "undoped_conductivity_over_relaxation_time_1e18_per_ohm_m_s": {"300 K": 0.34, "600 K": 1.0, "900 K": 2.0}, "undoped_conductivity_over_relaxation_time_by_axis_1e18_per_ohm_m_s": {"a": {"300 K": 0.28, "600 K": 0.94, "900 K": 1.9}, "c": {"300 K": 0.45, "600 K": 1.2, "900 K": 2.3}}, "undoped_carriers_of_each_sign_per_cm3": {"300 K": 3.5e+17, "600 K": 1.7e+18, "900 K": 4.6e+18}, "fermi_level_above_the_conduction_band_bottom_eV": {"300 K": [0.12, 0.35, null, null], "600 K": [0.15, 0.34, null, null], "900 K": [0.21, 0.32, null, null]}, "conductivity_mass_in_electron_masses": {"300 K": [0.04, 0.081, null, null], "600 K": [0.054, 0.085, null, null], "900 K": [0.075, 0.094, null, null]}, "seebeck_mass_in_electron_masses": {"300 K": [0.028, 0.052, null, null], "600 K": [0.036, 0.054, null, null], "900 K": [0.049, 0.059, null, null]}, "highest_power_factor_over_relaxation_time_1e10_W_per_m_K2_s": {"300 K": 0.44, "600 K": 1.5, "900 K": 3.7}, "doping_at_that_power_factor_per_cm3": {"300 K": 1e+18, "600 K": 3e+19, "900 K": 3e+19}, "seebeck_coefficient_at_that_power_factor_microvolt_per_K": {"300 K": -76, "600 K": -50, "900 K": -76}, "gap_of_these_bands_eV": 0.01}, "structure": {"cell": {"a": 6.115, "c": 11.967}, "sites": [["Cd", "4a", 0, 0, 0], ["Sn", "4b", 0, 0, 0.5], ["As", "8d", 0.2541, 0.25, 0.125]], "relaxed_in": "r²SCAN+rVV10", "starting_structure": "a calculated one from the Materials Project"}, "ground_state": {"method": "r²SCAN+rVV10", "program": "dft", "energy_above_hull_meV_per_atom": 0, "magnetic_order": "none"}, "notes_on_the_results": {"notes": ["The undoped crystal's own electrons and holes change the coefficient by 10 μV/K or more up to 10¹⁸ per cm³ at 600 K and up to 10¹⁹ at 900 K, and the second set's often at heavier doping and lower temperature too. Those values hang on the gap, and on giving electrons and holes the same relaxation time. r²SCAN usually makes a gap too narrow. HSE06 gives these bands a gap of 0.25 eV.", "The bands have a gap of 0.01 eV, against a gap or overlap of under 0.05 eV without spin–orbit coupling. A narrow gap or an overlap can change much with the method, and these results with it.", "Within 0.3 eV of their bottom, the conduction bands have minima at Γ (one valley).", "If the real crystal has a gap, even HSE06 may leave it too narrow or closed, since the structure was relaxed without one, which can move the bonds that set it.", "A null Seebeck coefficient at one doping is where the Fermi level would lie over 0.5 eV beyond the gap, which wasn't calculated.", "The highest power factor is sought among the dopings of 10¹⁷ to 10²¹ per cm³ that give the coefficient the carriers' own sign, and leave the Fermi level within 0.5 eV of the gap. At 600 and 900 K it is still rising at one of those limits. At 300, 600 and 900 K its coefficient is under 100 μV/K in size, so the carriers' own conduction of heat would leave a poor thermoelectric.", "The remaining notes are on the crystal's structure and ground state.", "The ground state's bands, in r²SCAN+rVV10, touch or overlap only slightly, and that functional can close a real gap."]}, "run_times": {"this_property": ["r²SCAN single point, 2 runs (8 atoms): 5 s (75 k-points) and 22 s (432 k-points) on 4 vCPUs.", "r²SCAN single point with band energies, 2 runs (8 atoms, 200 k-points): 9 s (bands at 112 k-points) and 19 s (bands at 301 k-points) on 16 vCPUs (AMD EPYC).", "r²SCAN single point with band energies, 2 runs (8 atoms, 200 k-points): 15 s (bands at 3 k-points) and 15 s (bands at 15 k-points) on 4 vCPUs.", "r²SCAN+SOC single point with band energies, 4 runs (8 atoms, 245 k-points): from 40 s (bands at 16 k-points) to 95 s (bands at 86 k-points) on 16 vCPUs, summing to 4.6 min.", "BoltzTraP2, band interpolation and Boltzmann transport (8 atoms, 12 bands, 206 irreducible k-points): 10 s on 4 vCPUs (AMD EPYC).", "BoltzTraP2, band interpolation and search for valleys (8 atoms, 12 bands, 206 irreducible k-points): 11 s on 4 vCPUs (AMD EPYC).", "Together these used 87 vCPU-minutes."]}}